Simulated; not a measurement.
{"formula": "Sc2AgAl9", "space_group": "P4/mmm", "property": "optical response and colour of a metal", "method": {"name": "r²SCAN", "program": "dft", "known_error": "In our tests on 21 metals, its reflectance near 633 nm missed the measured one by 4 percentage points in the median, but by 19 to 28 in copper, TiN and AuAl₂, and in an earlier test by 38 in VN."}, "notes": ["The spectrum is that of independent particles, without local fields or spin–orbit coupling. The free electrons' damping isn't calculated, but taken as 0.1 eV. The transitions between bands are smeared by 0.1 eV, and their lifetimes, which would smooth peaks and dips, are left out.", "A reflectance is a flat surface's at normal incidence, and the colour is that of its mirror reflection in daylight. They and ε are means over polarisations. The film is free-standing and has that mean ε, and the sunlight is AM1.5G. The sphere is far smaller than the wavelength, and a value for a range is a mean over photon energy.", "The lowest plasmon is taken as the first energy at which ε₁ rises through zero with an ε₂ under 2, or under 5 if that zero is sharp. The strongest peak of energy loss can lie far higher. Over 8 eV ε₁ often grazes zero, so the plasmon can be many eV wide, and another zero could have counted. Its energy hasn't been tested against measurement."], "values": {"unscreened_plasma_energy_of_free_electrons_eV": 4.84, "least_unscreened_plasma_energy_over_polarisations_eV": 3.98, "polarisation_of_plasmon_and_onset": "across c", "lowest_plasmon_eV": 15.37, "interband_onset_eV": null, "reflectance_percent": {"450 nm": 68, "550 nm": 69, "633 nm": 69, "650 nm": 68}, "permittivity_at_633_nm": {"ε1": -12, "ε2": 37}, "interband_ε2": {"0.5 eV": 68, "0.75 eV": 50, "1 eV": 42, "1.25 eV": 45, "1.5 eV": 54, "2 eV": 36, "3 eV": 18, "5 eV": 6.1}, "plasmonic_quality_−ε1/ε2_at_633_nm": 0.31, "colour_CIELAB": {"L*": 86, "a*": 0, "b*": 0, "C*": 0}, "sunlight_absorbed_by_an_opaque_piece_percent": 32, "daylight_through_a_10_nm_film_percent": 12, "width_of_hyperbolic_range_eV": 0.0, "absorption_of_a_small_sphere_in_water_um2_per_um3": {"400 to 700 nm": 9.0, "700 to 1350 nm": 3.1}, "mean_interband_ε2_from_800_to_2500_nm": 50}, "structure": {"cell": {"a": 4.07, "c": 12.238}, "sites": [["Sc", "2g", 0, 0, 0.3331], ["Ag", "1a", 0, 0, 0], ["Al", "1c", 0.5, 0.5, 0], ["Al", "2e", 0, 0.5, 0.5], ["Al", "2h", 0.5, 0.5, 0.3333], ["Al", "4i", 0, 0.5, 0.1624]], "relaxed_in": "r²SCAN", "starting_structure": "a calculated one from the Alexandria database"}, "ground_state": {"method": "r²SCAN", "program": "dft", "energy_above_hull_meV_per_atom": 57, "magnetic_order": "none"}, "notes_on_the_results": {"notes": ["The free electrons' plasma energy is 4.84 eV (5.2 across c and 4.0 along c). The plasmon is given for light polarised across c, where the crystal conducts best. That polarisation's ε₁ first rises through zero at 1.14 eV, but with an ε₂ of 35 that is too damped to count as a plasmon. The lowest zero that is sharp, or has little loss, is the plasmon at 15.37 eV.", "Up to 8 eV, the mean ε₂ of the transitions between bands has a local peak of 54 at 1.5 eV. For light polarised across c, the ε₂ of the transitions between bands is already over 1 at 0.3 eV, the lowest energy that is looked at, so no onset is given. A clear window, in which it stays under 1 just above the plasmon, is looked for only where the plasmon lies under 5 eV.", "At 633 nm, by axis, ε is −3.1 + 36i across c and −28 + 40i along c. Depending on the polarisation, it reflects 64% across c and 77% along c, a contrast of 13 points.", "The absorption of a small sphere of it in water has no strong, clear peak between 0.5 and 5 eV, but rises to 62 μm² per μm³ by 5 eV. The sphere's plasmon needs ε₁ near −3.5 and a small ε₂.", "From 0.47 eV to 1.14 eV, ε₁ is negative for one polarisation and positive for another, and that is the widest of several such stretches. But to count as hyperbolic it has to be larger in size than ε₂ in both, and no such range is 0.05 eV wide. Within that stretch it comes nearest at 0.96 eV, where ε is −8.4 + 39i across c and 13 + 59i along c."]}, "run_times": {"this_property": ["r²SCAN single point with independent-particle optics (12 atoms, 288 k-points, 108 bands, k·p interpolation between the k-points): 72 s on 4 vCPUs (AMD EPYC)."]}}